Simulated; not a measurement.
{"formula": "SrNiRhSb2", "space_group": "P4/nmm", "property": "optical response and colour of a metal", "method": {"name": "r²SCAN", "program": "dft", "known_error": "In our tests on 21 metals, its reflectance near 633 nm missed the measured one by 4 percentage points in the median, but by 19 to 28 in copper, TiN and AuAl₂, and in an earlier test by 38 in VN."}, "notes": ["The spectrum is that of independent particles, without local fields or spin–orbit coupling. The free electrons' damping isn't calculated, but taken as 0.1 eV. The transitions between bands are smeared by 0.1 eV, and their lifetimes, which would smooth peaks and dips, are left out.", "A reflectance is a flat surface's at normal incidence, and the colour is that of its mirror reflection in daylight. They and ε are means over polarisations. The film is free-standing and has that mean ε, and the sunlight is AM1.5G. The sphere is far smaller than the wavelength, and a value for a range is a mean over photon energy.", "The lowest plasmon is taken as the first energy at which ε₁ rises through zero with an ε₂ under 2, or under 5 if that zero is sharp. The strongest peak of energy loss can lie far higher. Over 8 eV ε₁ often grazes zero, so the plasmon can be many eV wide, and another zero could have counted. Its energy hasn't been tested against measurement."], "structure": {"origin_choice": 2, "cell": {"a": 4.566, "c": 10.343}, "sites": [["Sr", "2c", 0.25, 0.25, 0.2413], ["Ni", "2a", 0.75, 0.25, 0], ["Rh", "2c", 0.25, 0.25, 0.625], ["Sb", "2b", 0.75, 0.25, 0.5], ["Sb", "2c", 0.25, 0.25, 0.8827]], "relaxed_in": "r²SCAN", "starting_structure": "a calculated one from the Open Quantum Materials Database"}, "values": {"unscreened_plasma_energy_of_free_electrons_eV": 4.43, "least_unscreened_plasma_energy_over_polarisations_eV": 3.17, "polarisation_of_plasmon_and_onset": "across c", "lowest_plasmon_eV": 14.57, "interband_onset_eV": null, "reflectance_percent": {"450 nm": 30, "550 nm": 44, "633 nm": 51, "650 nm": 54}, "permittivity_at_633_nm": {"ε1": -3.7, "ε2": 8.5}, "interband_ε2": {"0.5 eV": 51, "0.75 eV": 37, "1 eV": 29, "1.25 eV": 17, "1.5 eV": 11, "2 eV": 8.1, "3 eV": 6.0, "5 eV": 7.9}, "plasmonic_quality_−ε1/ε2_at_633_nm": 0.44, "colour_CIELAB": {"L*": 72, "a*": 2, "b*": 16, "C*": 16}, "sunlight_absorbed_by_an_opaque_piece_percent": 43, "daylight_through_a_10_nm_film_percent": 49, "width_of_hyperbolic_range_eV": 0.0, "absorption_of_a_small_sphere_in_water_um2_per_um3": {"400 to 700 nm": 29, "700 to 1350 nm": 7.9}, "mean_interband_ε2_from_800_to_2500_nm": 28}, "ground_state": {"method": "r²SCAN", "program": "dft", "energy_above_hull_meV_per_atom": 21, "magnetic_order": "none"}, "notes_on_the_results": {"notes": ["The free electrons' plasma energy is 4.43 eV (4.9 across c and 3.2 along c). The plasmon is given for light polarised across c, where the crystal conducts best. That polarisation's ε₁ first rises through zero at 2.56 eV, but with an ε₂ of 6.2 that is too damped to count as a plasmon. The lowest zero that is sharp, or has little loss, is the plasmon at 14.57 eV.", "Up to 8 eV, the mean ε₂ of the transitions between bands has a local peak of 8.8 at 5.4 eV. For light polarised across c, the ε₂ of the transitions between bands is already over 1 at 0.3 eV, the lowest energy that is looked at, so no onset is given. A clear window, in which it stays under 1 just above the plasmon, is looked for only where the plasmon lies under 5 eV.", "At 633 nm, depending on the polarisation, it reflects 50% across c and 54% along c, a contrast of 3 points by the unrounded values.", "Between 0.5 and 5 eV, a small sphere of it in water absorbs with its most prominent peak at 2.43 eV, where its cross-section for each volume is 34 μm² per μm³ and ε is −0.55 + 5.2i for the polarisation that absorbs most. By 5 eV that cross-section has risen further, to 46. The sphere's plasmon needs ε₁ near −3.5 and a small ε₂.", "From 5.82 eV to 6.98 eV, ε₁ is negative for one polarisation and positive for another, and that is the widest of several such stretches. But to count as hyperbolic it has to be larger in size than ε₂ in both, and no such range is 0.05 eV wide. Within that stretch it comes nearest at 6.56 eV, where ε is −1.6 + 6.6i across c and 2.2 + 6.3i along c.", "The remaining notes are on the crystal's structure and ground state.", "The crystal lies 21 meV per atom above another structure of this formula, one from OQMD in space group P4/nmm too but with its atoms arranged differently."]}, "run_times": {"this_property": ["r²SCAN single point with independent-particle optics (10 atoms, 294 k-points, 147-point k-mesh for the optics, 170 bands, k·p interpolation between the k-points): 2.5 min on 4 vCPUs (Intel Xeon)."]}}